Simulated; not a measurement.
{"formula": "Li2SrSiTe4", "space_group": "I-42m", "property": "band gap under pressure", "method": {"name": "r²SCAN+rVV10, from cells of slightly less and more volume with the shape and atoms relaxed, at 0 K", "program": "dft", "known_error": "In our tests of r²SCAN on nine mostly stiff crystals without moments, the gap's dE/d ln V was on average 1.0 eV from the measured one and its dE/dP 7 meV per GPa, though a soft crystal's error per GPa can be many times that."}, "notes": ["The slopes leave out spin–orbit coupling, which can change them.", "The remaining notes are on the crystal's structure and ground state.", "Without spin–orbit coupling, a narrow gap in r²SCAN+rVV10 of a compound of Sb, Te, Hg or Tl can be too wide as well as too narrow."], "values": {"gap_slope_with_pressure_meV_per_GPa": -72.3, "gap_slope_with_log_volume_eV": 2.16, "least_direct_gap_slope_with_log_volume_eV": 2.16, "hydrostatic_bulk_modulus_GPa": 29.9}, "structure": {"cell": {"a": 7.452, "c": 8.541}, "sites": [["Li", "4d", 0, 0.5, 0.25], ["Sr", "2a", 0, 0, 0], ["Si", "2b", 0, 0, 0.5], ["Te", "8i", 0.1967, 0.1967, 0.3342]], "relaxed_in": "r²SCAN+rVV10", "starting_structure": "a calculated one, made by putting other elements into a structure from the Materials Project or the Crystallography Open Database and relaxing it with the learned potential PET-OMat"}, "ground_state": {"method": "r²SCAN+rVV10", "program": "dft", "energy_above_hull_meV_per_atom": 0, "band_gap_eV": 0.88, "band_gap_with_spin_orbit_eV": 0.86, "magnetic_order": "none"}, "notes_on_the_results": {"notes": ["With 2% less and more volume (steps of 0.02 in ln V), and the shape and atoms relaxed, the pressure changes by +0.62 and −0.57 GPa, which is a bulk modulus of 29.9 GPa. Each 1% of volume changes a by 0.24% and c by 0.52%.", "The r²SCAN+rVV10 gap changes by −43 meV when squeezed and by +43 meV when stretched, so dE/d ln V is 2.16 eV and dE/dP is −72.3 meV per GPa.", "The gap stays direct, so the least direct gap has nearly the same slope."]}, "run_times": {"this_property": ["r²SCAN+rVV10 relaxation in a fixed cell, 5 runs (8 atoms, 192 k-points): from 8 s (1 step) to 21 s (4 steps) on 16 vCPUs (Intel Xeon), summing to 65 s.", "r²SCAN+rVV10 single point with band energies, 3 runs (8 atoms, 5×5×5 k-mesh): from 20 s (bands at 25 k-points) to 25 s (bands at 37 k-points) on 4 vCPUs (Intel Xeon), summing to 66 s.", "Together these used 22 vCPU-minutes."]}}